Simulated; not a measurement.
{"formula": "Pt", "space_group": "Fm-3m", "property": "the elastic constants, and the bulk, shear and Young's moduli", "method": {"name": "small strains, starting from the crystal as relaxed in revPBE+D3", "program": "our DFT code", "run_in": "revPBE+D3", "as_run": ["Our DFT code strained the relaxed crystal, in revPBE+D3."], "in_general": "The cell is strained slightly along each independent direction, its atoms are relaxed, and the elastic constants are read from the stresses, in the ground state's own method and magnetic order. The moduli are Hill's means for a dense polycrystal at 0 K. They say how a perfect crystal gives at first, and nothing of when it yields or breaks. Our DFT code, VASP or ABINIT gives the forces and stresses, and our own scripts fit the constants to them. Outside our DFT code they also relax the atoms, and they correct VASP's stress for its cutoff."}, "notes": ["Our DFT code strained the relaxed crystal, in revPBE+D3."], "structure": {"cell": {"a": 3.906}, "sites": [["Pt", "4a", 0, 0, 0]], "relaxed_in": "revPBE+D3", "starting_structure": "a measured one from the Crystallography Open Database"}, "values": {"bulk_modulus_in_GPa": 290, "shear_modulus_in_GPa": 69, "Young's_modulus_in_GPa": 193}, "notes_on_the_results": {"notes": ["Elastic constants in GPa (atoms relaxed under strains of about 2%): C₁₁ = 361, C₁₂ = 254, C₄₄ = 82.7.", "A polycrystal, by Hill's mean: bulk modulus 290 GPa, shear modulus 69.5 GPa, Young's modulus 193 GPa, Poisson's ratio 0.39."]}, "run_times": {"this_calculation": ["Our DFT code, revPBE+D3 relaxation in a fixed cell for the elastic constants, 2 runs (1 atom, 29×29×29 k-mesh, 1 step): 6 s each on 4 vCPUs (AMD EPYC)."]}}